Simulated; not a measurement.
{"formula": "CuInTeS", "space_group": "I2_12_12_1", "property": "Seebeck coefficient against doping and temperature", "of": {"carriers": "holes"}, "method": {"name": "Boltzmann equation at a constant relaxation time, on HSE06's bands with spin–orbit coupling, as our own script fitted them to its levels and r²SCAN's", "program": "The DFT code and BoltzTraP2 26.3.1", "known_error": "In our tests on five undoped semimetals at 300 K, it had the wrong sign in two, and missed the measured coefficients by 8 to 79 μV/K, while it gave another, Fe₂VAl, a false gap of about 1 eV. In later tests with the DFT code on ScAs and WSi₂, whose bands overlap by over 1 eV, it had the right signs, and missed their small coefficients by up to 7 μV/K. In our tests on 16 doped crystals with gaps under 1 eV in r²SCAN, it missed 66 measured coefficients by 20 μV/K in the median, and nine in ten by under 70."}, "notes": ["BoltzTraP2 interpolated the bands from 189 k-points that symmetry leaves distinct, and misses further points near the edges by about 2 meV.", "Each mass is that of one parabolic band with as many holes and the same conductivity or Seebeck coefficient. Those are of the holes alone, and count the undoped crystal's own among them.", "The values without an axis are for grains of all orientations side by side.", "While one sign of carrier conducts, the coefficient depends on how the relaxation time changes with energy, and not on its length. The second set of values has scattering in proportion to the density of states, which in doped crystals missed measurements by more, nearly always falling short, and sometimes had the wrong sign.", "Doping only moves the Fermi level in the static crystal's bands, which is crude at 10²¹ per cm³. Phonon drag and polarons are left out, and whether the crystal can be so doped or so heated isn't calculated.", "The remaining notes are on the crystal's structure and ground state.", "The ground state's two gaps alone don't show whether spin–orbit coupling has inverted the bands.", "r²SCAN+rVV10 puts Cu's and Ag's filled d levels too high, so such a compound's gap is typically 0.6 to 1.1 eV too narrow, and can close."], "caution": "Some of these results are doubtful; see the notes after them.", "structure": {"cell": {"a": 5.834, "b": 5.889, "c": 11.711}, "sites": [["Cu", "4c", 0, 0.25, 0.1512], ["In", "4c", 0, 0.25, 0.6344], ["Te", "4b", 0.25, 0.4557, 0], ["S", "4a", 0.2295, 0, 0.25]], "relaxed_in": "r²SCAN+rVV10", "starting_structure": "a calculated one, made by putting other elements into a structure from the Materials Project or the Crystallography Open Database and relaxing it with the learned potential PET-OMat"}, "values": {"net_doping_per_cm3": [1e+18, 1e+19, 1e+20, 1e+21], "seebeck_coefficient_microvolt_per_K": {"300 K": [351, 181, 100, 49], "600 K": [523, 334, 189, 95], "900 K": [434, 436, 262, 131]}, "seebeck_coefficient_with_scattering_by_density_of_states_microvolt_per_K": {"300 K": [257, 83, 12, 3], "600 K": [382, 195, 58, 17], "900 K": [-188, 260, 114, 35]}, "seebeck_coefficient_by_axis_microvolt_per_K": {"a": {"300 K": [330, 156, 87, 54], "600 K": [497, 310, 180, 104], "900 K": [450, 426, 261, 140]}, "b": {"300 K": [361, 197, 107, 49], "600 K": [539, 350, 196, 95], "900 K": [453, 445, 268, 132]}, "c": {"300 K": [398, 218, 106, 40], "600 K": [547, 355, 193, 81], "900 K": [385, 437, 258, 115]}}, "conductivity_over_relaxation_time_1e18_per_ohm_m_s": {"300 K": [0.089, 0.75, 4.6, 36], "600 K": [0.055, 0.53, 4.3, 34], "900 K": [0.053, 0.43, 3.9, 32]}, "conductivity_over_relaxation_time_by_axis_1e18_per_ohm_m_s": {"a": {"300 K": [0.14, 1.1, 5.1, 40], "600 K": [0.071, 0.67, 4.9, 39], "900 K": [0.062, 0.5, 4.5, 37]}, "b": {"300 K": [0.08, 0.69, 5.1, 40], "600 K": [0.056, 0.54, 4.8, 39], "900 K": [0.057, 0.46, 4.4, 36]}, "c": {"300 K": [0.046, 0.45, 3.6, 27], "600 K": [0.038, 0.37, 3.4, 25], "900 K": [0.041, 0.32, 3.0, 23]}}, "undoped_seebeck_coefficient_microvolt_per_K": {"600 K": -346, "900 K": -243}, "undoped_seebeck_coefficient_with_scattering_by_density_of_states_microvolt_per_K": {"600 K": -585, "900 K": -401}, "undoped_seebeck_coefficient_by_axis_microvolt_per_K": {"a": {"600 K": -281, "900 K": -209}, "b": {"600 K": -341, "900 K": -228}, "c": {"600 K": -431, "900 K": -298}}, "undoped_conductivity_over_relaxation_time_1e18_per_ohm_m_s": {"600 K": 0.0024, "900 K": 0.047}, "undoped_conductivity_over_relaxation_time_by_axis_1e18_per_ohm_m_s": {"a": {"600 K": 0.0026, "900 K": 0.05}, "b": {"600 K": 0.0024, "900 K": 0.049}, "c": {"600 K": 0.0021, "900 K": 0.044}}, "undoped_carriers_of_each_sign_per_cm3": {"600 K": 9500000000000000.0, "900 K": 2.3e+17}, "fermi_level_below_the_valence_band_top_eV": {"300 K": [-0.04, 0.03, 0.14, 0.35], "600 K": [-0.17, -0.04, 0.1, 0.33], "900 K": [-0.33, -0.15, 0.04, 0.3]}, "conductivity_mass_in_electron_masses": {"300 K": [0.32, 0.37, 0.61, 0.79], "600 K": [0.51, 0.53, 0.65, 0.82], "900 K": [0.65, 0.66, 0.72, 0.88]}, "seebeck_mass_in_electron_masses": {"300 K": [0.33, 0.38, 0.77, 1.6], "600 K": [0.63, 0.67, 0.94, 1.7], "900 K": [0.98, 1.0, 1.2, 1.7]}, "highest_power_factor_over_relaxation_time_1e10_W_per_m_K2_s": {"300 K": 8.5, "600 K": 31, "900 K": 55}, "doping_at_that_power_factor_per_cm3": {"300 K": 1e+21, "600 K": 1e+21, "900 K": 1e+21}, "seebeck_coefficient_at_that_power_factor_microvolt_per_K": {"300 K": 49, "600 K": 95, "900 K": 131}, "with_a_coefficient_of_at_least_100_microvolt_per_K": {"highest_power_factor_over_relaxation_time_1e10_W_per_m_K2_s": {"300 K": 4.5, "600 K": 30}, "doping_at_that_power_factor_per_cm3": {"300 K": 1e+20, "600 K": 8e+20}, "seebeck_coefficient_at_that_power_factor_microvolt_per_K": {"300 K": 100, "600 K": 101}}, "gap_of_these_bands_eV": 0.71}, "ground_state": {"method": "r²SCAN+rVV10", "program": "dft", "energy_above_hull_meV_per_atom": 47, "magnetic_order": "none"}, "notes_on_the_results": {"notes": ["The bands are r²SCAN's, corrected by a fit to HSE06's own levels at 45 k-points. Near the edges the fit misses a point that is left out of it by about 7 meV, on average.", "The bands have a gap of 0.71 eV, against a gap of 0.15 eV in r²SCAN with spin–orbit coupling. HSE06 was made self-consistent on a thin k-mesh, which can widen a narrow gap by about 0.05 eV.", "Within 0.3 eV of their top, the valence bands have maxima at Γ (one valley).", "The undoped crystal's own electrons and holes change the coefficient by 10 μV/K or more up to 10¹⁸ per cm³ at 900 K, and the second set's often at heavier doping and lower temperature too. Those values hang on the gap, and on giving electrons and holes the same relaxation time.", "The undoped values hang on the gap, and the coefficient above all on the assumption that electrons and holes have the same relaxation time. At 600 K they hold only for a perfect crystal, since a real one's defects can outnumber so few carriers. At 300 K the gap is too wide for the sums to give them.", "The highest power factor is sought among the dopings of 10¹⁷ to 10²¹ per cm³ that give the coefficient the carriers' own sign, and leave the Fermi level within 0.5 eV of the gap. At 300, 600 and 900 K it is still rising at one of those limits. At 300 and 600 K its coefficient is under 100 μV/K in size, so the carriers' own conduction of heat would leave a poor thermoelectric."]}, "run_times": {"this_property": ["r²SCAN single point, 2 runs (8 atoms): 9 s (48 k-points) and 22 s (200 k-points) on 4 vCPUs (Intel Xeon).", "r²SCAN single point with band energies, 2 runs (8 atoms, 128 k-points): 9 s (bands at 4 k-points) and 43 s (bands at 115 k-points) on 4 vCPUs (Intel Xeon).", "r²SCAN+SOC single point with band energies, 8 runs (8 atoms, 96 k-points): from 8 s (bands at 20 k-points) to 36 s (bands at 94 k-points) on 16 vCPUs, summing to 2.5 min.", "Gaussian-process model of a hybrid's correction to the bands, 3 runs: 1 to 2 s each on 4 vCPUs (Intel Xeon), summing to 4 s.", "HSE06+SOC single point with band energies, 2 runs (8 atoms, 16 k-points, light settings): 2.7 min (bands at 17 k-points) and 2.9 min (bands at 22 k-points) on 16 vCPUs (AMD EPYC).", "BoltzTraP2, band interpolation and Boltzmann transport (8 atoms, 10 bands, 189 irreducible k-points): 10 s on 4 vCPUs (Intel Xeon).", "BoltzTraP2, band interpolation and search for valleys (8 atoms, 10 bands, 189 irreducible k-points): 9 s on 4 vCPUs (Intel Xeon).", "Together these used 2.3 vCPU-hours."]}}